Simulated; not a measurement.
{"formula": "La5IrGa2", "space_group": "Pbam", "property": "electric field gradients and quadrupole couplings", "method": {"name": "r²SCAN", "program": "dft", "known_error": "These runs use's own PAW data, which differ from the ground state's."}, "notes": ["The gradients are for atoms at rest. Vzz is the tensor's principal value of largest size. A coupling is the size of eQVzz/h, for the isotope's tabulated quadrupole moment Q (Stone, IAEA, INDC(NDS)-0833, 2021). A site's number counts its element's sites in the structure's order.", "Spin–orbit coupling is left out, which can move the gradients at and beside Ir. In our tests it moved some heavy elements' by next to nothing, and Bi's in Bi₂Se₃ by over half.", "At La1, La2, La3 and Ga, a coarser mesh of k-points may change the gradient by up to a quarter, or by 0.04 × 10²¹ V/m² where it is small."], "values": {"sites": {"La1": {"Vzz_1e21_V_per_m2": 21.1, "asymmetry": 0.15, "isotope": "139La", "quadrupole_coupling_size_MHz": 105, "highest_NQR_line_MHz": 22.4}, "La2": {"Vzz_1e21_V_per_m2": 15.8, "asymmetry": 0.09, "isotope": "139La", "quadrupole_coupling_size_MHz": 78.6, "highest_NQR_line_MHz": 16.8}, "La3": {"Vzz_1e21_V_per_m2": 4.48, "asymmetry": 0.56, "isotope": "139La", "quadrupole_coupling_size_MHz": 22.3, "highest_NQR_line_MHz": 4.62}, "Ir": {"Vzz_1e21_V_per_m2": 34.1, "asymmetry": 0.46, "Vzz_axis": "towards a neighbouring La", "isotope": "191Ir", "quadrupole_coupling_size_MHz": 673, "highest_NQR_line_MHz": 348}, "Ga": {"Vzz_1e21_V_per_m2": 2.29, "asymmetry": 0.69, "isotope": "69Ga", "quadrupole_coupling_size_MHz": 9.46, "highest_NQR_line_MHz": 5.09}}}, "structure": {"cell": {"a": 8.088, "b": 12.32, "c": 4.78}, "sites": [["La", "2a", 0, 0, 0], ["La", "4g", 0.145, 0.2959, 0], ["La", "4h", 0.1868, 0.5751, 0.5], ["Ir", "2c", 0, 0.5, 0], ["Ga", "4h", 0.071, 0.8326, 0.5]], "relaxed_in": "r²SCAN", "starting_structure": "a calculated one from the Alexandria database"}, "ground_state": {"method": "r²SCAN", "program": "dft", "energy_above_hull_meV_per_atom": 0, "magnetic_order": "none"}, "notes_on_the_results": {"notes": ["By Löwdin's projections in the DFT code, Ir's d orbitals hold 8.03 electrons, and dxy + dx²−y² − (dxz + dyz)/2 − dz² is +0.09, with z along the axis of Vzz. These counts move charge from anions to cations, so they compare only between sites with like neighbours, and to about 0.03 electron. A positive imbalance makes Vzz more positive, but uneven p orbitals, which aren't counted, often outweigh it.", "The gradient at Ir is less sure than the known error says."]}, "run_times": {"this_property": ["r²SCAN single point with electric field gradients (16 atoms, 400 k-points): 5.2 min on 4 vCPUs (Intel Xeon).", "r²SCAN single point with electric field gradients on a coarser k-mesh as a check (16 atoms, 192 k-points): 60 s on 4 vCPUs (Intel Xeon).", "r²SCAN single point (16 atoms, 192 k-points): 28 s on 16 vCPUs (AMD EPYC).", "Together these used 32 vCPU-minutes."]}}